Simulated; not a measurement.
{"formula": "C4H14F5N2Sc", "space_group": "Ibam", "property": "relaxed structure and formation energy", "method": {"name": "r²SCAN+rVV10", "program": "dft", "known_error": "On molecular and organic crystals with hydrogen in our tests, none with a Hubbard U, it put 14 formation energies 0.1 eV per atom below their measured enthalpies, and made volumes 5% too small, on average. Its competing phases and elements may have used any of our builds. Put on one zero, their energies agreed within 0.13 meV per atom in nine of ten, but about one magnetic run in fifty ended in another state."}, "notes": ["The hull is built from a list of measured and predicted phases of these elements, in the same method. Most of those were relaxed by a learned potential and then loosely by DFT, which in a few left the potential's cell as it was.", "In our tests the cohesive energies of 22 transition metals missed by 0.4 eV per atom on average, and a compound carries its elements' errors in proportion.", "The formation energy leaves out zero-point energy, which matters with so much hydrogen, and in our tests those of compounds rich in N–H bonds lay 0.06 to 0.19 eV per atom below their measured enthalpies.", "An organic compound can lie far above the hull and still keep, since its bonds change only over high barriers.", "The groups are judged by their atoms' distances, and leave out bonds to metals.", "A label such as H1 counts that element's sites, in the structure's order.", "Our list of phases has no other structure of this formula, so none was compared.", "The gap in r²SCAN+rVV10 is typically 20 to 30% too narrow, by our tests."], "structure": {"cell": {"a": 9.098, "b": 11.274, "c": 8.245}, "sites": [["N", "8j", 0.2127, 0.2837, 0], ["H", "8j", 0.2041, 0.1936, 0], ["H", "16k", 0.0066, 0.3046, 0.1075], ["H", "16k", 0.1386, 0.5, 0.1065], ["H", "16k", 0.2309, 0.1887, 0.3967], ["Sc", "4a", 0, 0, 0.25], ["C", "8j", 0.064, 0.3373, 0], ["C", "8j", 0.0757, 0.4714, 0], ["F", "4c", 0, 0, 0], ["F", "16k", 0.1551, 0.1258, 0.2412]], "relaxed_in": "r²SCAN+rVV10", "before_relaxation": {"source": "a measured one from the Crystallography Open Database", "space_group": "Ibam", "cell": {"a": 9.353, "b": 11.433, "c": 8.226}, "sites": [["N", "8j", 0.2103, 0.2871, 0], ["H", "8j", 0.2033, 0.2094, 0], ["H", "16k", 0.0129, 0.3133, 0.0955], ["H", "16k", 0.1268, 0.4975, 0.0954], ["H", "16k", 0.2426, 0.1898, 0.4117], ["Sc", "4a", 0, 0, 0.25], ["C", "8j", 0.0648, 0.3393, 0], ["C", "8j", 0.0745, 0.4719, 0], ["F", "4c", 0, 0, 0], ["F", "16k", 0.151, 0.1247, 0.2434]]}}, "values": {"formation_energy_eV_per_atom": -1.138, "energy_above_hull_meV_per_atom": 45, "cohesive_energy_eV_per_atom": 4.28, "band_gap_eV": 7.25, "gap_is_direct": false, "least_direct_gap_eV": 7.28, "density_g_per_cm3": 1.81, "volume_Å3_per_atom": 8.13, "magnetic_order": "none", "covalent_groups_of_non_metals_per_formula_unit": {"C4H14N2": 1}, "dimensions_of_bonding": 1, "is_polar": false, "nearest_neighbours_Å": {"N–H": 1.02, "H–C": 1.09, "H–F": 1.62, "Sc–F": 2.0}, "neighbours": {"N": "3 H (1 at 1.02 and 2 at 1.04 Å) and 1 C at 1.48 Å", "H1": "1 N at 1.02 Å, facing 2 F at 2.18 Å (N–H···F 111°)", "H2 and H3": "1 C at 1.09 to 1.10 Å", "H4": "1 N at 1.04 Å, facing 1 F at 1.62 Å (N–H···F 171°)", "Sc": "6 F (4 at 2.00 and 2 at 2.06 Å) [ScF₆ octahedron]", "C1": "2 H at 1.09 Å (108° apart), 1 N at 1.48 Å and 1 C at 1.52 Å (N–C–C 110°)", "C2": "2 H at 1.10 Å (106° apart) and 2 C at 1.52 Å (C–C–C 111°)", "F1": "2 Sc at 2.06 Å (180° apart)", "F2": "1 H at 1.62 Å (bonded to another atom) and 1 Sc at 2.00 Å"}, "lowest_mixture_of_other_formulas": [{"formula": "NH4ScF4", "space_group": "Pnma", "share_of_atoms": 0.385, "formation_energy_eV_per_atom": -2.307, "structure_is_from": "the Materials Project"}, {"formula": "CH4", "space_group": "I-43m", "share_of_atoms": 0.288, "formation_energy_eV_per_atom": -0.258, "structure_is_from": "the Materials Project"}, {"formula": "NH4F", "space_group": "P-43m", "share_of_atoms": 0.231, "formation_energy_eV_per_atom": -0.962, "structure_is_from": "our own calculations"}, {"formula": "C", "share_of_atoms": 0.096}], "energy_above_that_mixture_meV_per_atom": 45}, "measured": ["Measured at 93 K: a = 9.353 Å, b = 11.433 Å and c = 8.226 Å (Jayasundera et al., Chemistry of Materials, 2008; COD 4001271). The relaxed volume is 3.9% smaller. In the measured cell, the relaxed fractional coordinates put every atom but H within 0.05 Å of its measured place, and every H within 0.19 Å. A measured place of H is often rough, above all where it was found with X-rays, which hardly see H and put it too near the atom that it is bonded to.", "Measured: volume 8.46 Å³/atom (93 K, diffraction)."], "notes_on_the_results": {"notes": ["DFT reaches this structure both by itself and after a learned potential has taken the relaxation's first steps. No distortion of lower symmetry was looked for, except any that an order of spins or orbitals brings, so the crystal may be unstable against one.", "Through its 6 F, Sc shares corners with 2 Sc (Sc–F–Sc 180°). That count leaves out N and C.", "The strongest bonds, judged by their lengths, form chains and separate C₄H₁₄N₂ groups, and the shortest contact between those is H–F at 1.62 Å. Between atoms other than H it is N–F at 2.65 Å.", "The formation energy is relative to N₂ molecules, H₂ molecules, hcp Sc (ferromagnetic in r²SCAN+rVV10, unlike the real metal; the moments lower that metal by about 40 meV per Sc atom), graphite and F₂ molecules.", "The NH₄F in the mixture lies 11 meV per atom below a measured form, which is in space group P6_3mc (COD 2107259).", "The relaxed crystal is itself among the listed phases, and the Materials Project or the COD lists a sample in its space group.", "No moments survive from a start with parallel spins.", "The band gap is indirect, from a point near k = (0, 0, 0.48) to Γ. The least direct gap lies at Γ. Here k is in the reciprocal axes of the conventional cell."]}, "run_times": {"relaxation_and_ground_state": ["The learned potential PET-MAD, first guess at the structure, which DFT may not use (52 atoms): 18 s on 4 vCPUs (Intel Xeon).", "r²SCAN+rVV10 single point, 2 runs (52 atoms, 3×3×3 k-mesh, spin-polarised): 10 to 11 s each on 16 vCPUs (AMD EPYC).", "r²SCAN+rVV10 relaxation, 4 runs (52 atoms): from 9 s (16 k-points, 6 steps) to 17 s (3×3×3 k-mesh, 9 steps) on 16 vCPUs (AMD EPYC), summing to 57 s.", "r²SCAN+rVV10 single point with band energies, 2 runs (52 atoms, 3×3×3 k-mesh): 8 s (bands at 29 k-points) and 13 s (bands at 56 k-points) on 16 vCPUs (AMD EPYC).", "Together these used 28 vCPU-minutes."]}}